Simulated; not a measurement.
{"formula": "FeCo3Pt4", "space_group": "Pmma", "property": "plasma frequency and Fermi velocity", "method": {"name": "r²SCAN", "program": "The DFT code and BoltzTraP2 26.3.1", "known_error": "In our tests on 28 metals, its plasma frequencies missed the measured ones by 13% in the median and were mostly too high, most of all in the magnets Fe and FeSn, at 1.7 and 2.6 times the measured."}, "notes": ["BoltzTraP2 interpolated the bands from 2904 irreducible k-points. The sums over the Fermi surface are at 300 K, without spin–orbit coupling. The plasma frequency is Drude's, unscreened. All electrons are taken to have one mean free path λ, which isn't calculated. Correlations that make electrons heavier are left out.", "These are the figures of the magnetic order that is given, and can change much with that order.", "The remaining notes are on the crystal's structure and ground state.", "r²SCAN puts the magnetic metals Cr, Fe and Co too low in energy beside many of their compounds, so one that has been made can seem unstable, most of all where that element is among its competing phases.", "r²SCAN can give a metal moments that are too large, or that the real one lacks, and can choose the wrong order."], "structure": {"cell": {"a": 8.664, "b": 5.397, "c": 4.62}, "sites": [["Fe", "2a", 0, 0, 0], ["Co", "2b", 0, 0.5, 0], ["Co", "2e", 0.25, 0, 0.3403], ["Co", "2f", 0.25, 0.5, 0.3319], ["Pt", "4h", 0, 0.2517, 0.5], ["Pt", "4k", 0.25, 0.2512, 0.8498]], "relaxed_in": "r²SCAN", "starting_structure": "a calculated one from the Alexandria database"}, "values": {"plasma_frequency_eV": 5.3, "rms_fermi_velocity_1e5_m_per_s": 5.68, "resistivity_times_mean_free_path_1e-16_ohm_m2": 12.1, "lowest_plasma_frequency_eV": 5.11, "highest_plasma_frequency_eV": 5.58, "resistivity_times_mean_free_path_along_best_axis_1e-16_ohm_m2": 10.3, "resistivity_times_mean_free_path_along_worst_axis_1e-16_ohm_m2": 13.8, "spin_polarisation_of_current_percent": 59}, "ground_state": {"method": "r²SCAN", "program": "dft", "energy_above_hull_meV_per_atom": 14, "magnetic_order": "ferromagnetic"}, "notes_on_the_results": {"notes": ["The plasma frequency is 5.58 eV along b, 5.21 along c and 5.11 along a, with a root mean square of 5.30.", "The resistivity times λ is 10.3 × 10⁻¹⁶ Ω m² along b, 12.9 along c and 13.8 along a, with a harmonic mean of 12.1.", "The mean plasma frequency is 4.72 eV for the majority spin and 2.41 eV for the minority spin, which add in squares. In these sums the two spins have 0.18 and 0.27 states per eV and atom, with root-mean-square velocities of 7.94 and 3.35 × 10⁵ m/s. With one relaxation time, the current's spin polarisation is 59%, in favour of the majority spin."]}, "run_times": {"this_property": ["r²SCAN single point with band energies, 30 runs (16 atoms, 432 k-points, spin-polarised): from 33 s (bands at 72 k-points) to 2.6 min (bands at 224 k-points) on 16 vCPUs, summing to 34 min.", "BoltzTraP2, band interpolation and Boltzmann transport, 5 runs (16 atoms): from 33 s (26 bands, 180 irreducible k-points) to 88 s (26 bands, 2,904 irreducible k-points) on 4 vCPUs (AMD EPYC), summing to 4.0 min.", "Together these used 9.4 vCPU-hours."]}}